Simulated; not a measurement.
{"formula": "Ir5Zn2GeB2", "space_group": "P4/mbm", "property": "orbital make-up of the electronic states", "method": {"name": "r²SCAN, with Löwdin's projections of the states", "program": "our DFT code", "known_error": "In our tests on 61 crystals, our DFT code and VASP agreed within 0.05 eV on a centre and 1 point on a share nine times in ten, but another choice of orbitals often changes a share by 10 to 60% of itself, and typically moves a centre by 0.1 eV, or by 0.3 for an early metal's d and 0.7 for a metal's p."}, "notes": ["Our DFT code projects the states on free atoms' orbitals, made orthogonal by Löwdin's method, and our own script averages over energy, so counts and shares are approximate.", "A shell's centre is the mean energy of the middle 80% of its filled states, over all its element's atoms, and its marks are the means around their 10% and 90% points. Its count includes its share of the bonds, so a formally empty shell has one too.", "In our tests against measurement (in arXiv:1505.05245 and arXiv:2007.11150), r²SCAN put the d states of Zn and Cd 1.6 to 3.2 eV too high.", "Energies are from the Fermi level, and states are counted down to −12 eV, or −17 for Zn 3d, Ge 4s, Ge 4p and B 2p. A shell may have gaps between its marks, so its centre is a mean and needn't be a level. Weight in a distant band can pull a mark far out, and the centre too.", "Densities of states are of both spins, and are converged to about 5%, except beside narrow peaks and in dips. Those at the Fermi level are averaged over about 0.1 eV, so beside a steep edge they take in its tail.", "The rest of the states lies in shells that aren't named, such as most elements' outer s, or in no orbital, as between the atoms. Most metals' empty p shells aren't projected on, so their neighbours' counts and shares take in part of that weight.", "These states are calculated without spin–orbit coupling, which would split Ir 5d."], "values": {"filled_shells": {"Ir 5d": {"electrons_per_atom": 8.1, "centre_eV": -3.75, "lower_mark_eV": -7.2, "upper_mark_eV": -1.4}, "Zn 3d": {"electrons_per_atom": 10.0, "centre_eV": -7.67, "lower_mark_eV": -8.1, "upper_mark_eV": -6.8}, "Ge 4s": {"electrons_per_atom": 1.3, "centre_eV": -10.82, "lower_mark_eV": -13.1, "upper_mark_eV": -5.9}, "Ge 4p": {"electrons_per_atom": 2.9, "centre_eV": -5.58, "lower_mark_eV": -9.3, "upper_mark_eV": -1.9}, "B 2p": {"electrons_per_atom": 2.6, "centre_eV": -5.93, "lower_mark_eV": -8.8, "upper_mark_eV": -2.1}}, "states_at_the_fermi_level_per_eV_per_atom": 0.12, "mean_states_per_eV_per_atom_in_ranges_from_the_fermi_level": {"−1.5 to 0 eV": 0.4, "−0.3 to 0 eV": 0.14, "0 to 0.3 eV": 0.14, "0 to 1.5 eV": 0.37}, "shares_at_the_fermi_level_percent": {"Ir 5d": 61, "B 2p": 9, "Ge 4p": 6, "Ge 4s": 1, "Zn 3d": 1, "the rest": 23}, "states_at_the_fermi_level_per_eV_per_atom_of_its_element": {"Ir 5d": 0.14, "Zn 3d": 0.004, "Ge 4s": 0.009, "Ge 4p": 0.066, "B 2p": 0.054}}, "structure": {"cell": {"a": 9.382, "c": 2.883}, "sites": [["Ir", "2c", 0, 0.5, 0.5], ["Ir", "8j", 0.0794, 0.2095, 0.5], ["Zn", "4g", 0.1742, 0.6742, 0], ["Ge", "2a", 0, 0, 0], ["B", "4g", 0.3738, 0.8738, 0]], "relaxed_in": "r²SCAN", "starting_structure": "a calculated one from the Alexandria database"}, "ground_state": {"method": "r²SCAN", "program": "our DFT code", "energy_above_hull_meV_per_atom": 37, "magnetic_order": "none"}, "notes_on_the_results": {"notes": ["Within 1.5 eV of the Fermi level the density of states, per eV and atom and averaged over about 0.1 eV, is highest (0.85) at −1.35 eV. Within 1.5 eV of the Fermi level it is lowest (0.12) at the Fermi level."]}, "run_times": {"this_property": ["Our DFT code, r²SCAN single point with density of states (20 atoms, 192 k-points, 1,127-point k-mesh for the density of states): 61 s on 16 vCPUs (Intel Xeon)."]}}